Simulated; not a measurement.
{"formula": "Ag8SF6", "space_group": "R-3", "property": "band gap", "method": {"name": "HSE06, without phonons or spin–orbit coupling, but for the values that name the coupling", "program": "dft", "known_error": "In our tests on 80 compounds of Cu or Ag, HSE06 missed the measured gap by 0.35 eV on average, and was usually too narrow."}, "notes": ["Coordinates of k are in the reciprocal axes of the conventional cell."], "values": {"band_gap_eV": 1.09, "gap_type": "indirect", "valence_top_at": "zone-boundary point k = (0.5, 0, 0.5)", "conduction_bottom_at": "Γ", "least_direct_gap_eV": 1.28, "least_direct_gap_at": "Γ", "band_gap_with_spin_orbit_eV": 1.08}, "structure": {"cell": {"a": 9.151, "c": 9.879}, "sites": [["Ag", "6c", 0, 0, 0.3502], ["Ag", "18f", 0.0204, 0.2249, 0.1441], ["S", "3a", 0, 0, 0], ["F", "18f", 0.0227, 0.2583, 0.6162]], "relaxed_in": "r²SCAN", "starting_structure": "a calculated one from the Alexandria database"}, "ground_state": {"method": "r²SCAN", "program": "dft", "energy_above_hull_meV_per_atom": 11, "band_gap_eV": 0.31, "magnetic_order": "none"}, "notes_on_the_results": {"notes": ["The gap with spin–orbit coupling is HSE06's, less the 0.01 eV that the coupling takes from the gap in r²SCAN on this structure."]}, "run_times": {"this_property": ["HSE06 single point with band energies (15 atoms, 81 k-points, bands at 2 k-points): 44 s on 16 vCPUs (AMD EPYC).", "r²SCAN+SOC single point with band energies (15 atoms, 81 k-points, with a search for the band edges over many further k-points): 19 s on 16 vCPUs (AMD EPYC).", "Together these used 17 vCPU-minutes.", "Of these, the runs added for a study of the band edges with spin–orbit coupling (methods run: r²SCAN+SOC) used 5.1 vCPU-minutes.", "A calculation may also rest on runs that weren't added for it."]}}